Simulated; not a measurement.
{"formula": "Mn2SiSe4", "space_group": "Pnma", "property": "band gap", "method": {"name": "HSE06, without phonons or spin–orbit coupling", "program": "dft", "known_error": "In our tests on eight chalcogenides of divalent manganese, HSE06 missed the measured gap by 0.3 eV on average, and was about 1 eV too narrow in the one oxide."}, "notes": ["The remaining notes are on the crystal's structure and ground state.", "r²SCAN can choose the wrong magnetic order, or give one to a crystal that really has none."], "values": {"band_gap_eV": 1.92, "gap_type": "direct", "valence_top_at": "Γ", "conduction_bottom_at": "Γ", "least_direct_gap_eV": 1.92}, "structure": {"cell": {"a": 13.281, "b": 7.755, "c": 6.238}, "sites": [["Mn", "4a", 0, 0, 0], ["Mn", "4c", 0.2313, 0.25, 0.4926], ["Si", "4c", 0.4114, 0.25, 0.9058], ["Se", "4c", 0.0696, 0.25, 0.7421], ["Se", "4c", 0.4077, 0.25, 0.2673], ["Se", "8d", 0.1679, 0.5191, 0.2493]], "relaxed_in": "r²SCAN", "starting_structure": "a calculated one from the Materials Project"}, "ground_state": {"method": "r²SCAN", "program": "dft", "energy_above_hull_meV_per_atom": 7, "band_gap_eV": 1.09, "magnetic_order": "antiferromagnetic"}, "run_times": {"this_property": ["HSE06 single point with band energies (28 atoms, 18 k-points, bands at 6 k-points, spin-polarised): 90 s on 32 vCPUs (AMD EPYC)."]}}